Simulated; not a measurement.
{"formula": "Li3LaCe2S6", "space_group": "C2/m", "property": "relaxed structure and formation energy", "method": {"name": "r²SCAN", "program": "dft", "known_error": "On compounds other than oxides and halides in our tests, it missed measured formation enthalpies by 0.06 eV per atom and volumes by 1.6% on average. Its competing phases and elements may have used any of our builds. Put on one zero, their energies agreed within 0.13 meV per atom in nine of ten, but about one magnetic run in fifty ended in another state."}, "notes": ["A learned potential took the relaxation's first steps, and DFT finished it. No distortion of lower symmetry was looked for, except any that an order of spins or orbitals brings, so the crystal may be unstable against one.", "The hull is built from a list of measured and predicted phases of these elements, in the same method. Most of those were relaxed by a learned potential and then loosely by DFT, which in a few left the potential's cell as it was.", "A label such as Li1 counts that element's sites, in the structure's order.", "The formation energy is relative to bcc Li, double hcp La, fcc Ce and orthorhombic S₈.", "Our list of phases has no other structure of this formula, so none was compared.", "r²SCAN leaves the 4f electron of trivalent Ce at the Fermi level, which can make an insulator a metal. A partly filled 4f shell has several states in r²SCAN, and a calculation can end in one that is up to 0.1 eV per atom above the lowest.", "Beside the open 4f shell of trivalent Ce, Eu or Yb, the gap in r²SCAN usually opens at the 4f levels, and was 4 to 8 times too narrow in our tests on five oxides.", "r²SCAN can choose the wrong magnetic order, or give one to a crystal that really has none.", "The moment on Ce is the spin alone, without the orbital moment, which opposes the spin and is usually larger."], "caution": "Some of these results are doubtful; see the notes after them.", "structure": {"cell": {"a": 7.139, "b": 12.377, "c": 6.638, "beta": 110.92}, "sites": [["Li", "2a", 0, 0, 0], ["Li", "4g", 0, 0.3281, 0], ["La", "2d", 0, 0.5, 0.5], ["Ce", "4h", 0, 0.1663, 0.5], ["S", "4i", 0.2483, 0, 0.7562], ["S", "8j", 0.2468, 0.1684, 0.2442]], "relaxed_in": "r²SCAN", "before_relaxation": {"source": "a calculated one from the Alexandria database", "space_group": "C2/m", "cell": {"a": 7.089, "b": 12.292, "c": 6.607, "beta": 110.85}, "sites": [["Li", "2a", 0, 0, 0], ["Li", "4g", 0, 0.3287, 0], ["La", "2d", 0, 0.5, 0.5], ["Ce", "4h", 0, 0.1663, 0.5], ["S", "4i", 0.2466, 0, 0.7579], ["S", "8j", 0.2457, 0.1695, 0.2439]]}}, "values": {"formation_energy_eV_per_atom": -2.062, "energy_above_hull_meV_per_atom": 48, "cohesive_energy_eV_per_atom": 4.92, "band_gap_eV": 0.64, "gap_is_direct": false, "least_direct_gap_eV": 0.68, "density_g_per_cm3": 3.83, "volume_Å3_per_atom": 22.83, "magnetic_order": "ferromagnetic", "kind_of_order_is_decided_in_this_method": false, "net_moment_μB_per_formula_unit": 2.0, "dimensions_of_bonding": 3, "is_polar": false, "nearest_neighbours_Å": {"Li–S": 2.76, "Ce–S": 2.85, "La–S": 2.88}, "neighbours": {"Li1": "6 S (2 at 2.79 and 4 at 2.83 Å) [LiS₆ octahedron, angles 85 to 95°]", "Li2": "6 S (2 at 2.76, 2 at 2.83 and 2 at 2.88 Å) [LiS₆ octahedron, angles 85 to 95°]", "La": "6 S at 2.88 Å [LaS₆ octahedron]", "Ce": "6 S at 2.85 Å [CeS₆ octahedron]", "S1": "3 Li (1 at 2.79 and 2 at 2.88 Å), 2 Ce at 2.85 Å and 1 La at 2.88 Å", "S2": "3 Li (1 at 2.76 and 2 at 2.83 Å), 2 Ce at 2.85 Å and 1 La at 2.88 Å"}, "shortest_distances_of_other_pairs_Å": {"Li–Ce": 3.88, "Li–La": 3.91}, "lowest_mixture_of_other_formulas": [{"formula": "LiCeS2", "space_group": "Pnma", "share_of_atoms": 0.667, "formation_energy_eV_per_atom": -2.09, "structure_is_by_analogy": true}, {"formula": "LiLaS2", "space_group": "P2_1/c", "share_of_atoms": 0.333, "formation_energy_eV_per_atom": -2.147, "structure_is_from": "Alexandria"}], "energy_above_that_mixture_meV_per_atom": 48}, "notes_on_the_results": {"notes": ["The lowest orders that were compared lie within 1 meV per magnetic atom of each other, so in this method the crystal would order only below about 10 K, if at all, unless other pairs of spins couple more strongly.", "Through its 6 S, each Li shares edges with 6 Li, 2 La and 4 Ce, and corners with 2 La and 4 Ce. Through its 6 S, La shares edges with 6 Li and 6 Ce, and corners with 6 Li. Through its 6 S, Ce shares edges with 6 Li, 3 La and 3 Ce, and corners with 6 Li.", "The magnetic order is undecided, since the lowest states are too close to rank with confidence.", "The gap depends on the order: in r²SCAN and on the same k-points, another state, with opposed spins and no net moment, has a gap that is 0.11 eV wider.", "The band gap is indirect, from the zone-boundary point k = (0, 0, 0.5) to the zone-boundary point k = (0.5, 0.5, −0.5). Both edges of the gap belong to the majority spin. The least direct gap within one spin lies at the zone-boundary point k = (0, 1, 0). Here k is in the reciprocal axes of the conventional cell."]}, "run_times": {"relaxation_and_ground_state": ["The learned potential PET-MAD, first guess at the structure, which DFT may not use (12 atoms): 14 s on 4 vCPUs (Intel Xeon).", "r²SCAN single point, 5 runs (12 atoms, spin-polarised): from 21 s (80 k-points, light settings) to 76 s (36 k-points) on 4 vCPUs, summing to 3.4 min.", "r²SCAN single point, 6 runs (spin-polarised): from 15 s (24 atoms, 40 k-points, light settings) to 39 s (12 atoms, 192 k-points) on 16 vCPUs (Intel Xeon), summing to 2.2 min.", "r²SCAN relaxation, 3 runs (12 atoms, spin-polarised): from 47 s (135 k-points, 2 steps) to 1.7 min (80 k-points, 6 steps) on 16 vCPUs (Intel Xeon), summing to 3.6 min.", "r²SCAN single point (12 atoms, 80 k-points, light settings): 5 s on 4 vCPUs (AMD EPYC).", "r²SCAN single point, 5 runs (24 atoms, 40 k-points, spin-polarised, light settings): 8 to 11 s each on 16 vCPUs, summing to 46 s.", "r²SCAN relaxation (12 atoms, 135 k-points, spin-polarised, 2 steps): 21 s on 16 vCPUs (Intel Xeon).", "r²SCAN single point with band energies, 2 runs (12 atoms, 135 k-points, spin-polarised): 33 s (bands at 29 k-points) and 53 s (bands at 152 k-points) on 16 vCPUs (Intel Xeon).", "Together these used 2.5 vCPU-hours."]}}